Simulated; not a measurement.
{"formula": "MgNb4VO12", "space_group": "P1", "property": "relaxed structure and formation energy", "method": {"name": "r²SCAN+U (U = 1 eV on V)", "program": "dft", "known_error": "On oxides and halides with a U in our tests, it missed measured formation enthalpies by 0.03 eV per atom and volumes by 1% on average. Its competing phases and elements may have used any of our builds. Put on one zero, their energies agreed within 0.13 meV per atom in nine of ten, but about one magnetic run in fifty ended in another state."}, "notes": ["A learned potential took the relaxation's first steps, and DFT finished it. No distortion of lower symmetry was looked for, except any that an order of spins or orbitals brings, so the crystal may be unstable against one.", "The hull is built from a list of measured and predicted phases of these elements, in the same method. Most of those were relaxed by a learned potential and then loosely by DFT, which in a few left the potential's cell as it was.", "The energies of the metals with a U, and of O₂, F₂ and Cl₂, each have a shift that is fitted to measured formation enthalpies.", "A label such as Nb1 counts that element's sites, in the structure's order.", "The formation energy is relative to hcp Mg, bcc Nb, V's fitted energy and O₂'s fitted energy.", "The relaxed crystal is itself among the listed phases, one from the Materials Project.", "In our tests on oxides, the gap in r²SCAN with a U missed measured ones by 0.5 eV on average, and was about as often too wide as too narrow.", "r²SCAN+U can choose the wrong magnetic order, or give one to a crystal that really has none."], "structure": {"cell": {"a": 5.144, "b": 5.516, "c": 7.707, "alpha": 84.37, "beta": 89.74, "gamma": 89.84}, "sites": [["Mg", "1a", 0, 0.0004, -0.0003], ["Nb", "1a", 0.0062, 0.4387, 0.7104], ["Nb", "1a", 0.0103, 0.4079, 0.2345], ["Nb", "1a", 0.5074, 0.9383, 0.7113], ["Nb", "1a", 0.5068, 0.9095, 0.2382], ["V", "1a", 0.5098, 0.5132, 0.0121], ["O", "1a", 0.118, 0.3952, 0.4576], ["O", "1a", 0.1957, 0.0817, 0.7796], ["O", "1a", 0.1991, 0.7046, 0.1333], ["O", "1a", 0.3088, 0.1957, 0.1355], ["O", "1a", 0.3182, 0.5809, 0.7799], ["O", "1a", 0.3958, 0.8981, 0.4614], ["O", "1a", 0.6402, 0.8704, 0.956], ["O", "1a", 0.6855, 0.5759, 0.2507], ["O", "1a", 0.7042, 0.2056, 0.6575], ["O", "1a", 0.8116, 0.7074, 0.6532], ["O", "1a", 0.8262, 0.0775, 0.2429], ["O", "1a", 0.8781, 0.3741, 0.9553]], "relaxed_in": "r²SCAN+U (U = 1 eV on V)", "before_relaxation": {"source": "a calculated one from the Materials Project", "space_group": "P1", "cell": {"a": 5.237, "b": 5.607, "c": 7.852, "alpha": 84.57, "beta": 89.79, "gamma": 89.82}, "sites": [["Mg", "1a", 0, 0, 0], ["Nb", "1a", 0.0052, 0.4373, 0.7128], ["Nb", "1a", 0.0119, 0.4103, 0.234], ["Nb", "1a", 0.5071, 0.9371, 0.7141], ["Nb", "1a", 0.509, 0.9115, 0.2376], ["V", "1a", 0.5105, 0.5121, 0.0108], ["O", "1a", 0.111, 0.3957, 0.4579], ["O", "1a", 0.1953, 0.0788, 0.7805], ["O", "1a", 0.2008, 0.7047, 0.1341], ["O", "1a", 0.3084, 0.1955, 0.1358], ["O", "1a", 0.3165, 0.5799, 0.7788], ["O", "1a", 0.4057, 0.899, 0.461], ["O", "1a", 0.6416, 0.8706, 0.9551], ["O", "1a", 0.6889, 0.579, 0.2476], ["O", "1a", 0.7043, 0.2024, 0.6604], ["O", "1a", 0.8091, 0.7034, 0.6567], ["O", "1a", 0.8261, 0.0804, 0.24], ["O", "1a", 0.8794, 0.3715, 0.9549]]}}, "values": {"formation_energy_eV_per_atom": -2.918, "energy_above_hull_meV_per_atom": 65, "band_gap_eV": 0.54, "density_g_per_cm3": 4.87, "volume_Å3_per_atom": 12.09, "magnetic_order": "antiferromagnetic", "kind_of_order_is_decided_in_this_method": true, "net_moment_μB_per_formula_unit": 0.0, "dimensions_of_bonding": 3, "is_polar": true, "nearest_neighbours_Å": {"Nb–O": 1.8, "Mg–O": 1.98, "V–O": 2.05}, "neighbours": {"Mg": "6 O at 1.98 to 2.24 Å [MgO₆ octahedron, uneven bonds, angles 75 to 112°]", "Nb1, Nb2, Nb3 and Nb4": "6 O at 1.80 to 2.31 Å [NbO₆ octahedron, uneven bonds, angles 75 to 103°]", "V": "6 O at 2.05 to 2.17 Å [VO₆ octahedron, angles 79 to 107°]", "O1, O6, O9 and O10": "2 Nb (1 at 1.80 to 1.81 and 1 at 2.05 to 2.09 Å) (144 to 152° apart)", "O2": "2 Nb at 1.88 and 2.21 Å and 1 Mg at 1.98 Å", "O3 and O4": "2 Nb at 1.98 to 2.15 Å, 1 Mg at 2.11 to 2.24 Å and 1 V at 2.17 Å", "O5": "2 Nb at 1.89 and 2.22 Å and 1 V at 2.05 Å", "O7 and O12": "2 Nb (1 at 2.00 to 2.01 and 1 at 2.29 to 2.31 Å), 1 Mg at 2.03 to 2.15 Å and 1 V at 2.09 to 2.10 Å", "O8": "2 Nb at 1.92 and 2.05 Å and 1 V at 2.11 Å", "O11": "2 Nb at 1.89 and 2.05 Å and 1 Mg at 2.15 Å"}, "shortest_distances_of_other_pairs_Å": {"Nb–V": 2.93, "Mg–Nb": 3.02, "Nb–Nb": 3.67, "Mg–V": 3.68}, "lowest_mixture_of_other_formulas": [{"formula": "MgNb2O6", "space_group": "Pbcn", "share_of_atoms": 0.5, "formation_energy_eV_per_atom": -3.091, "structure_is_from": "the Materials Project"}, {"formula": "Nb2VO6", "space_group": "P2_1/c", "share_of_atoms": 0.5, "formation_energy_eV_per_atom": -2.875, "structure_is_from": "our own calculations"}], "energy_above_that_mixture_meV_per_atom": 65}, "notes_on_the_results": {"notes": ["Through its 6 O, Mg shares a face with 1 Nb, edges with 3 Nb, and corners with 3 Nb and 4 V. Through its 6 O, each Nb shares faces with 0 to 1 Mg and 0 to 1 V, edges with 0 to 2 Mg and 0 to 2 V, and corners with 0 to 2 Mg, 6 Nb (Nb–O–Nb 131 to 152°) and 0 to 2 V. Through its 6 O, V shares a face with 1 Nb, edges with 3 Nb, and corners with 4 Mg and 3 Nb.", "Another structure of this formula, one from the Materials Project in space group P1 too but with its atoms arranged differently, lies 12 meV per atom above the crystal.", "Occupations of the d shells' natural orbitals, out of 1 for each spin, with U = 1 eV on V: V, majority 0.97, 0.94, 0.81, 0.17 × 2 and minority 0.15, 0.14, 0.05 × 3.", "Whether the band gap is direct is left open, since the calculated cell, of 36 atoms, is nearly 4 copies of a smaller one, whose bands it folds together."]}, "run_times": {"relaxation_and_ground_state": ["The learned potential PET-OMat, first guess at the structure, which DFT may not use (18 atoms): 13 s on 4 vCPUs (AMD EPYC).", "r²SCAN+U single point, 18 runs: from 12 s (18 atoms, 48 k-points, spin-polarised) to 97 s (36 atoms, 96 k-points, spin-polarised) on 16 vCPUs (AMD EPYC), summing to 11 min.", "r²SCAN+U search for the lowest filling of the orbitals (18 atoms, 12 k-points, spin-polarised, light settings): 18 s on 4 vCPUs (AMD EPYC).", "r²SCAN+U relaxation (18 atoms, 90 k-points, spin-polarised, 6 steps): 53 s on 16 vCPUs (AMD EPYC).", "r²SCAN+U single point with band energies, 2 runs (36 atoms, 96 k-points, spin-polarised): 2.7 min (bands at 53 k-points) and 3.9 min (bands at 189 k-points) on 16 vCPUs (AMD EPYC).", "Together these used 4.9 vCPU-hours."]}}